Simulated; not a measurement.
{"formula": "CuInCr4S8", "space_group": "F-43m", "property": "band gap and magnetic moments under pressure", "method": {"name": "r²SCAN, from cells of slightly less and more volume with the shape and atoms relaxed, at 0 K", "program": "dft", "known_error": "In our tests of r²SCAN on nine mostly stiff crystals without moments, the gap's dE/d ln V was on average 1.0 eV from the measured one and its dE/dP 7 meV per GPa, though a soft crystal's error per GPa can be many times that, and those tests say nothing of a magnet's slopes."}, "notes": ["The remaining notes are on the crystal's structure and ground state.", "r²SCAN can choose the wrong magnetic order, or give one to a crystal that really has none."], "caution": "Some of these results are doubtful; see the notes after them.", "structure": {"cell": {"a": 10.073}, "sites": [["Cu", "4a", 0, 0, 0], ["In", "4c", 0.25, 0.25, 0.25], ["Cr", "16e", 0.6304, 0.6304, 0.6304], ["S", "16e", 0.3897, 0.3897, 0.3897], ["S", "16e", 0.8676, 0.8676, 0.8676]], "relaxed_in": "r²SCAN", "starting_structure": "a calculated one from the Materials Cloud three-dimensional crystals database, as copied in the data set Massive Atomic Diversity"}, "values": {"gap_slope_with_pressure_meV_per_GPa": null, "gap_slope_with_log_volume_eV": null, "least_direct_gap_slope_with_log_volume_eV": null, "log_moment_slope_with_log_volume": 0.44, "hydrostatic_bulk_modulus_GPa": 91.8}, "ground_state": {"method": "r²SCAN", "program": "dft", "energy_above_hull_meV_per_atom": 0, "band_gap_eV": 1.13, "magnetic_order": "antiferromagnetic"}, "notes_on_the_results": {"notes": ["With 2% less and more volume (steps of 0.02 in ln V), and the shape and atoms relaxed, in the same magnetic order, the pressure changes by +1.92 and −1.76 GPa, which is a bulk modulus of 91.8 GPa.", "The r²SCAN gap changes by −28 meV when squeezed and by +4 meV when stretched. Those make no single slope. The squeezed side alone gives a dE/d ln V of 1.41 eV and the stretched side 0.18, and neither counts as a result.", "The least direct gap changes by −13 meV when squeezed and by −13 meV when stretched. Those make no single slope. The squeezed side alone gives a dE/d ln V of 0.65 eV and the stretched side −0.66, and neither counts as a result.", "The integral of the spin density's size, which is 0.94 μB per atom, changes by −0.88% when squeezed and by +0.88% when stretched, so d ln m/d ln V is 0.44.", "The remaining notes are on the crystal's structure and ground state.", "In its magnetic order, a distortion strains the crystal by up to 0.3% and shifts atoms by up to 0.01 Å, which is averaged out in the structure that is given.", "Without a U, the gap in r²SCAN of a compound with moments on an open d shell can be several times too narrow."]}, "run_times": {"this_property": ["r²SCAN relaxation in a fixed cell, 5 runs (28 atoms, 72 k-points, spin-polarised): from 25 s (1 step) to 43 s (4 steps) on 16 vCPUs (AMD EPYC), summing to 2.8 min.", "r²SCAN single point with band energies, 3 runs (28 atoms, 72 k-points, bands at 21 k-points, spin-polarised): 27 to 31 s each on 16 vCPUs (AMD EPYC), summing to 85 s.", "Together these used 68 vCPU-minutes."]}}